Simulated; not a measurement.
{"formula": "Li2Co(CO3)2", "space_group": "P2_1/c", "property": "altermagnetism and spin splitting", "method": {"name": "r²SCAN+U (U = 2.3 eV on Co)", "program": "dft", "known_error": "Its classing of a given order agreed with a second analysis for all 137 antiferromagnets in our tests, and r²SCAN overstated the largest splitting by 40% in the one metal that we set against photoemission (Yang et al., arXiv:2405.12575)."}, "notes": ["These values belong to the calculated collinear order, which may well not be the real one, and another order would have others.", "The remaining notes are on the crystal's structure and ground state.", "In our tests on oxides, the gap in r²SCAN with a U missed measured ones by 0.5 eV on average, and was about as often too wide as too narrow.", "r²SCAN+U can choose the wrong magnetic order, or give one to a crystal that really has none."], "caution": "Some of these results are doubtful; see the notes after them.", "structure": {"cell": {"a": 5.146, "b": 7.249, "c": 8.019, "beta": 111}, "sites": [["Li", "4e", 0.4472, 0.1546, 0.8556], ["Co", "2a", 0, 0, 0], ["C", "4e", 0.1202, 0.6982, 0.2781], ["O", "4e", 0.1261, 0.2015, 0.218], ["O", "4e", 0.201, 0.7002, 0.6765], ["O", "4e", 0.2947, 0.5836, 0.3855]], "relaxed_in": "r²SCAN+U (U = 2.3 eV on Co)", "starting_structure": "a calculated one from the Materials Project"}, "values": {"is_altermagnet": true, "largest_spin_moment_within_a_sphere_μB": 2.59, "wave_type": "d", "mean_splitting_in_the_top_1_eV_of_filled_states_eV": 0.028, "mean_splitting_in_the_bottom_1_eV_of_empty_states_eV": 0.001, "largest_splitting_in_those_filled_states_eV": 0.197, "is_clearly_below_other_sorts_of_order": false, "best_other_order_less_best_altermagnet_meV_per_magnetic_atom": 0.2}, "ground_state": {"method": "r²SCAN+U", "program": "dft", "energy_above_hull_meV_per_atom": 54, "magnetic_order": "antiferromagnetic"}, "notes_on_the_results": {"notes": ["In the calculated order, spins are parallel out to 5.15 Å, and opposed in all of the Co–Co pairs at 5.41 Å and in all at 6.40 Å. The real crystal's pattern can be another.", "It is an altermagnet, of d-wave type. No translation or inversion takes one spin's atoms to the other's, but a twofold screw rotation does. So the two spins' bands are split, with a sign that changes across two surfaces through Γ. Of the orders that were searched, the best that isn't an altermagnet lies within 0.5 meV per Co of it, which is too close to rank. That compares the best order of each sort on the structure and k-points of the search's rougher runs, and so leaves out what each gains by relaxing. An order that alternates from cell to cell is no altermagnet. For each of the 7 distinct ways to double the cell, the one that is most like this order was also run, with no atom moved from this order's own relaxed structure. The lowest of those, which alternates across the (100) planes, lies within 0.5 meV per Co of it, which is too close to rank. The energy that is given for the best other order counts the lowest of the doubled cells too.", "The splittings leave out spin–orbit coupling, and are between each band and the same band of the other spin at its k-point. A mean splitting is over a mesh of 251 k-points that is skewed to keep off the planes where symmetry allows no splitting. The largest splitting found in the top 1 eV of the filled states is 0.20 eV, between −0.80 and −0.60 eV from the valence top, at a point near k = (0.38, 0.27, −0.31). Bands are paired in order of energy, which understates a splitting where they cross. Here k is in the reciprocal axes of the conventional cell.", "The remaining notes are on the crystal's structure and ground state.", "The crystal's relaxation moved far from the starting structure.", "Another structure of this formula, one from the Materials Project in space group Fdd2, lies 12 meV per atom below the crystal."]}, "run_times": {"this_property": ["r²SCAN+U single point with band energies (22 atoms, 144 k-points, bands at 125 k-points, spin-polarised): 44 s on 16 vCPUs (Intel Xeon).", "r²SCAN+U single point, 8 runs (spin-polarised): from 25 s (22 atoms, 96 k-points) to 91 s (44 atoms, 48 k-points) on 16 vCPUs, summing to 8.2 min.", "Together these used 2.4 vCPU-hours."]}}